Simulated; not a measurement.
{"formula": "Ca2MgNi4Sb3", "space_group": "P-4m2", "property": "optical response and colour of a metal", "method": {"name": "r²SCAN", "program": "dft", "known_error": "In our tests on 21 metals, its reflectance near 633 nm missed the measured one by 4 percentage points in the median, but by 19 to 28 in copper, TiN and AuAl₂, and in an earlier test by 38 in VN."}, "notes": ["The spectrum is that of independent particles, without local fields or spin–orbit coupling. The free electrons' damping isn't calculated, but taken as 0.1 eV. The transitions between bands are smeared by 0.1 eV, and their lifetimes, which would smooth peaks and dips, are left out.", "A reflectance is a flat surface's at normal incidence, and the colour is that of its mirror reflection in daylight. They and ε are means over polarisations. The film is free-standing and has that mean ε, and the sunlight is AM1.5G. The sphere is far smaller than the wavelength, and a value for a range is a mean over photon energy.", "The lowest plasmon is taken as the first energy at which ε₁ rises through zero with an ε₂ under 2, or under 5 if that zero is sharp. The strongest peak of energy loss can lie far higher. Over 8 eV ε₁ often grazes zero, so the plasmon can be many eV wide, and another zero could have counted. Its energy hasn't been tested against measurement."], "structure": {"cell": {"a": 4.295, "c": 10.356}, "sites": [["Ca", "2g", 0, 0.5, 0.26], ["Mg", "1a", 0, 0, 0], ["Ni", "1c", 0.5, 0.5, 0.5], ["Ni", "1d", 0, 0, 0.5], ["Ni", "2g", 0, 0.5, 0.8669], ["Sb", "1b", 0.5, 0.5, 0], ["Sb", "2g", 0, 0.5, 0.6298]], "relaxed_in": "r²SCAN", "starting_structure": "a calculated one from the Alexandria database"}, "values": {"unscreened_plasma_energy_of_free_electrons_eV": 4.0, "least_unscreened_plasma_energy_over_polarisations_eV": 3.73, "polarisation_of_plasmon_and_onset": "none, as they are those of the mean ε", "lowest_plasmon_eV": 14.7, "interband_onset_eV": null, "reflectance_percent": {"450 nm": 38, "550 nm": 44, "633 nm": 53, "650 nm": 55}, "permittivity_at_633_nm": {"ε1": -3.6, "ε2": 10}, "interband_ε2": {"0.5 eV": 56, "0.75 eV": 27, "1 eV": 22, "1.25 eV": 16, "1.5 eV": 14, "2 eV": 9.3, "3 eV": 6.9, "5 eV": 6.4}, "plasmonic_quality_−ε1/ε2_at_633_nm": 0.36, "colour_CIELAB": {"L*": 73, "a*": 3, "b*": 8, "C*": 8}, "sunlight_absorbed_by_an_opaque_piece_percent": 45, "daylight_through_a_10_nm_film_percent": 43, "width_of_hyperbolic_range_eV": 0.0, "absorption_of_a_small_sphere_in_water_um2_per_um3": {"400 to 700 nm": 26, "700 to 1350 nm": 7.8}, "mean_interband_ε2_from_800_to_2500_nm": 24}, "ground_state": {"method": "r²SCAN", "program": "dft", "energy_above_hull_meV_per_atom": 52, "magnetic_order": "none"}, "notes_on_the_results": {"notes": ["The free electrons' plasma energy is 4.00 eV (4.1 across c and 3.7 along c). The mean ε₁ first rises through zero at 2.22 eV, but with an ε₂ of 8.6 that is too damped to count as a plasmon. The lowest zero that is sharp, or has little loss, is the plasmon at 14.70 eV. By axis, the lowest plasmons are: none under 8 eV (a zero at 1.39 eV is too damped) across c and 2.61 eV along c.", "Up to 8 eV, the mean ε₂ of the transitions between bands has a local peak of 8.1 at 6.2 eV. It is already over 1 at 0.3 eV, the lowest energy that is looked at, so no onset is given. A clear window, in which it stays under 1 just above the plasmon, is looked for only where the plasmon lies under 5 eV.", "At 633 nm, by axis, ε is −1.5 + 11i across c and −8.0 + 7.9i along c. Depending on the polarisation, it reflects 47% across c and 65% along c, a contrast of 18 points.", "The absorption of a small sphere of it in water has no strong, clear peak between 0.5 and 5 eV, but rises to 55 μm² per μm³ by 5 eV. The sphere's plasmon needs ε₁ near −3.5 and a small ε₂.", "From 4.05 eV to 4.95 eV, ε₁ is negative for one polarisation and positive for another, and that is the widest of several such stretches. But to count as hyperbolic it has to be larger in size than ε₂ in both, and no such range is 0.05 eV wide. Within that stretch it comes nearest at 4.32 eV, where ε is 2.5 + 7.3i across c and −1.3 + 7.4i along c."]}, "run_times": {"this_property": ["r²SCAN single point with independent-particle optics (10 atoms, 294 k-points, 147-point k-mesh for the optics, 163 bands, k·p interpolation between the k-points): 1.9 min on 4 vCPUs (AMD EPYC)."]}}